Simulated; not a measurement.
{"formula": "Y2FeGaC", "space_group": "P4/mmm", "property": "surface energy and work function", "of": {"face": "(1 1 0)", "terminations": ["2 Y, with FeGaC at 1.76 Å beneath it as cut", "FeGaC, with 2 Y at 1.76 Å beneath it as cut"]}, "method": {"name": "r²SCAN on a slab", "program": "dft", "known_error": "In our r²SCAN tests on four faces of Fe and Ni, work functions were 0.25 to 1.0 eV too low, and Fe's mean surface energy matched measurement; other magnets' are untested."}, "notes": ["The slab was started in the crystal's magnetic order, and no other was tried at the face.", "The surface stress is rough: in our test on one face of a metal, it went from 0.8 to 1.9 N/m with the mesh and the thickness.", "The moments are sizes, for each element's outermost atoms, however deep those lie. Each is within a sphere whose radius is about 0.4 of its atom's shortest bond, so a change in that bond at the face changes the value by that alone.", "The cut breaks 15.1 Y–Fe (3.12 Å), 15.1 Y–Ga (3.12 Å), 7.6 Y–C (2.49 Å) and 7.6 Y–Y (3.52 Å) bonds per nm², for the two new faces together.", "The slab's two sides differ, so its energy and stress are their means, and any pair of numbers is in the order of the terminations.", "The slab is bare and stoichiometric. A learned potential (PET-OMat) chose its cut and starting positions, from which r²SCAN relaxed it, with its middle held. A reconstruction may have been missed, and no other thickness was tried.", "The remaining notes are on the crystal's structure and ground state.", "r²SCAN puts the magnetic metals Cr, Fe and Co too low in energy beside many of their compounds, so one that has been made can seem unstable, most of all where that element is among its competing phases.", "r²SCAN can give a metal moments that are too large, or that the real one lacks, and can choose the wrong order."], "structure": {"cell": {"a": 4.98, "c": 3.756}, "sites": [["Y", "2e", 0, 0.5, 0.5], ["Fe", "1a", 0, 0, 0], ["Ga", "1c", 0.5, 0.5, 0], ["C", "1b", 0, 0, 0.5]], "relaxed_in": "r²SCAN", "starting_structure": "a calculated one from the Alexandria database", "slab": {"atoms": 30, "thickness_A": 10.6, "surface_cell": {"a": 7.51, "b": 7.98, "gamma": 61.9}}}, "values": {"mean_surface_energy_J_per_m2": 1.82, "work_function_eV": [3.22, 4.65], "mean_tensile_surface_stress_averaged_over_directions_N_per_m": 0.7, "outer_atoms_move_out_from_slab_middle_A": [{"Y": -0.1}, {"Fe": -0.2, "C": -0.16, "Ga": -0.07}], "moment_within_spheres_of_topmost_atoms_μB": [{"Fe": 2.18}, {"Fe": 2.31}], "their_moment_within_spheres_in_the_crystal_μB": [{"Fe": 2.15}, {"Fe": 2.15}]}, "ground_state": {"method": "r²SCAN", "program": "dft", "energy_above_hull_meV_per_atom": 30, "magnetic_order": "antiferromagnetic"}, "notes_on_the_results": {"notes": ["Another cut of this face gives 1.87 J/m²."]}, "run_times": {"this_property": ["The learned potential PET-OMat, first guess at the structure, which DFT may not use (10 atoms): 6 s on 4 vCPUs (AMD EPYC).", "The learned potential PET-OMat, screening and relaxations of candidate slabs, 3 runs (at most 96 atoms): from 32 s (1 face) to 4.6 min (12 faces) on 16 vCPUs (AMD EPYC), summing to 7.2 min.", "r²SCAN relaxation in a fixed cell, 5 runs (spin-polarised, cell with vacuum): from 69 s (30 atoms, 25 k-points, 6 steps) to 11 min (60 atoms, 16 k-points, 11 steps) on 16 vCPUs, summing to 27 min.", "r²SCAN single point, 9 runs (spin-polarised): from 16 s (10 atoms, 1,134 k-points) to 6.5 min (30 atoms, 64 k-points, cell with vacuum) on 16 vCPUs, summing to 27 min.", "Together these used 16 vCPU-hours.", "These runs were for 5 cuts of its faces together."]}}